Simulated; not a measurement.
{"formula": "BaAs2F8", "space_group": "C2/m", "property": "effective masses", "method": {"name": "r²SCAN+rVV10 without spin–orbit coupling or phonons, as the bare bands' conductivity masses, averaged over each edge's carriers at 300 K", "program": "The DFT code and BoltzTraP2 26.3.1", "known_error": "We have no test on bands as narrow as its holes', whose masses depend strongly on the functional, and whose real carriers often hop as small polarons, while in our tests the electrons' masses of 12 semiconductors were 8% off HSE06's."}, "notes": ["The layers lie in the ab plane.", "A carrier's mass is the harmonic mean over directions.", "The distance to the next band is the least at one k-point, among the states within 0.1 eV of the edge.", "Coordinates of k are in the reciprocal axes of the conventional cell.", "The remaining notes are on the crystal's structure and ground state.", "The gap of a halide in r²SCAN+rVV10 is typically 25 to 35% too narrow, by our tests."], "values": {"electron_mass_mₑ": 1.8, "electron_masses_by_direction_mₑ": {"along b": 1.0, "at 4° from c": 1.9, "at 4° from the normal to the bc plane": 6.5}, "electron_mass_within_layers_mₑ": 1.7, "electron_density_of_states_mass_mₑ": 3.2, "effective_density_of_conduction_states_at_300_K_per_cm3": 1.4e+20, "conduction_bottom_at": "near k = (0, 0.5, 0)", "distance_to_the_next_conduction_band_eV": 0.83, "hole_mass_mₑ": 4.1, "hole_masses_by_direction_mₑ": {"at 11° from a": 3.0, "along b": 4.1, "at 11° from the normal to the ab plane": 6.5}, "hole_mass_within_layers_mₑ": 3.5, "hole_density_of_states_mass_mₑ": 5.9, "effective_density_of_valence_states_at_300_K_per_cm3": 3.6e+20, "valence_top_at": "near k = (0, 0.5, 0)", "distance_to_the_next_valence_band_eV": 0.18}, "structure": {"cell": {"a": 9.355, "b": 5.044, "c": 6.855, "beta": 97.24}, "sites": [["Ba", "2a", 0, 0, 0], ["As", "4i", 0.3346, 0, 0.3576], ["F", "4i", 0.1374, 0, 0.4109], ["F", "4i", 0.5064, 0, 0.7986], ["F", "8j", 0.2291, 0.2476, 0.8104]], "relaxed_in": "r²SCAN+rVV10", "starting_structure": "a calculated one from the Alexandria database"}, "ground_state": {"method": "r²SCAN+rVV10", "program": "dft", "energy_above_hull_meV_per_atom": 36, "magnetic_order": "none"}, "run_times": {"this_property": ["r²SCAN+rVV10 single point with band energies, 5 runs (11 atoms, 60 k-points): from 8 s (bands at 93 k-points) to 15 s (bands at 320 k-points) on 16 vCPUs (AMD EPYC), summing to 59 s.", "r²SCAN+rVV10 single point with band energies (11 atoms, 60 k-points, bands at 1 k-point): 7 s on 4 vCPUs (AMD EPYC).", "BoltzTraP2, band interpolation and Boltzmann transport (11 atoms, 3 bands, 616 irreducible k-points): 7 s on 4 vCPUs (Intel Xeon).", "Together these used 17 vCPU-minutes."]}}